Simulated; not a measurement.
{"formula": "BiScO3", "space_group": "R3c", "property": "Seebeck coefficient against doping and temperature", "of": {"carriers": "holes"}, "method": {"name": "Boltzmann equation at a constant relaxation time, on HSE06's bands with spin–orbit coupling, as our own script fitted them to its levels and r²SCAN's", "program": "The DFT code and BoltzTraP2 26.3.1", "known_error": "In our only tests with gaps over 1 eV in r²SCAN, on three oxides and TiCoSb, whose gaps reach 2.2 eV, it fell short of all 14 measured coefficients, typically by a third."}, "notes": ["BoltzTraP2 interpolated the bands from 249 k-points that symmetry leaves distinct, and misses further points near the edges by about 2 meV.", "Each mass is that of one parabolic band with as many holes and the same conductivity or Seebeck coefficient.", "The values without an axis are for grains of all orientations side by side.", "While one sign of carrier conducts, the coefficient depends on how the relaxation time changes with energy, and not on its length. The second set of values has scattering in proportion to the density of states, which in doped crystals missed measurements by more, nearly always falling short, and sometimes had the wrong sign.", "Doping only moves the Fermi level in the static crystal's bands, which is crude at 10²¹ per cm³. Phonon drag and polarons are left out, and whether the crystal can be so doped or so heated isn't calculated.", "The remaining notes are on the crystal's structure and ground state.", "With spin–orbit coupling a gap in r²SCAN is usually too narrow, so it needn't be nearer the real one than the gap without."], "caution": "Some of these results are doubtful; see the notes after them.", "structure": {"cell": {"a": 5.756, "c": 14.423}, "sites": [["Bi", "6a", 0, 0, 0], ["Sc", "6a", 0, 0, 0.2148], ["O", "18b", 0.1013, 0.359, 0.2772]], "relaxed_in": "r²SCAN", "starting_structure": "a calculated one from the Materials Project"}, "values": {"net_doping_per_cm3": [1e+18, 1e+19, 1e+20, 1e+21], "seebeck_coefficient_microvolt_per_K": {"300 K": [764, 566, 370, 186], "600 K": [843, 644, 446, 250], "900 K": [871, 672, 474, 275]}, "seebeck_coefficient_with_scattering_by_density_of_states_microvolt_per_K": {"300 K": [690, 492, 297, 129], "600 K": [816, 618, 421, 235], "900 K": [874, 675, 478, 284]}, "seebeck_coefficient_by_axis_microvolt_per_K": {"a": {"300 K": [780, 581, 385, 205], "600 K": [861, 663, 464, 268], "900 K": [883, 685, 486, 287]}, "c": {"300 K": [750, 552, 355, 165], "600 K": [819, 621, 422, 226], "900 K": [851, 652, 454, 256]}}, "conductivity_over_relaxation_time_1e18_per_ohm_m_s": {"300 K": [0.0096, 0.096, 0.95, 8.7], "600 K": [0.0073, 0.073, 0.73, 7.0], "900 K": [0.0063, 0.063, 0.62, 6.1]}, "conductivity_over_relaxation_time_by_axis_1e18_per_ohm_m_s": {"a": {"300 K": [0.007, 0.07, 0.69, 6.6], "600 K": [0.0062, 0.062, 0.62, 6.1], "900 K": [0.0057, 0.057, 0.57, 5.6]}, "c": {"300 K": [0.015, 0.15, 1.4, 13], "600 K": [0.0095, 0.095, 0.94, 8.8], "900 K": [0.0073, 0.073, 0.73, 6.9]}}, "fermi_level_below_the_valence_band_top_eV": {"300 K": [-0.16, -0.1, -0.04, 0.03], "600 K": [-0.39, -0.27, -0.15, -0.03], "900 K": [-0.63, -0.45, -0.28, -0.09]}, "conductivity_mass_in_electron_masses": {"300 K": [2.9, 2.9, 3.0, 3.3], "600 K": [3.8, 3.8, 3.9, 4.0], "900 K": [4.5, 4.5, 4.5, 4.6]}, "seebeck_mass_in_electron_masses": {"300 K": [8.2, 8.2, 8.2, 8.5], "600 K": [7.5, 7.5, 7.5, 7.3], "900 K": [6.2, 6.2, 6.2, 6.0]}, "highest_power_factor_over_relaxation_time_1e10_W_per_m_K2_s": {"300 K": 30, "600 K": 44, "900 K": 46}, "doping_at_that_power_factor_per_cm3": {"300 K": 1e+21, "600 K": 1e+21, "900 K": 1e+21}, "seebeck_coefficient_at_that_power_factor_microvolt_per_K": {"300 K": 186, "600 K": 250, "900 K": 275}, "gap_of_these_bands_eV": 3.82}, "ground_state": {"method": "r²SCAN", "program": "dft", "energy_above_hull_meV_per_atom": 27, "magnetic_order": "none"}, "notes_on_the_results": {"notes": ["The bands are r²SCAN's, corrected by a fit to HSE06's own levels at 53 k-points. Near the edges the fit misses a point that is left out of it by about 3 meV, on average.", "The bands have a gap of 3.82 eV, against a gap of 3.14 eV in r²SCAN with spin–orbit coupling.", "Within 0.3 eV of their top, the valence bands have maxima at a point near k = (0, 0.27, 1.37) (6 valleys) and at the zone-boundary point k = (0, 0, 1.5) (one valley, 0.05 eV lower). Here k is in the reciprocal axes of the conventional cell. Valleys with a barrier of under 15 meV between them count as one.", "The highest power factor is sought among the dopings of 10¹⁷ to 10²¹ per cm³ that give the coefficient the carriers' own sign, and leave the Fermi level within 0.5 eV of the gap. At 300, 600 and 900 K it is still rising at one of those limits.", "The remaining notes are on the crystal's structure and ground state.", "Without spin–orbit coupling, a wide gap in r²SCAN of an oxide of Bi is typically within about 10% of the measured edge of absorption."]}, "run_times": {"this_property": ["r²SCAN+SOC single point with band energies, 4 runs (10 atoms, 4×4×4 k-mesh): from 8 s (bands at 22 k-points) to 17 s (bands at 116 k-points) on 16 vCPUs (AMD EPYC), summing to 57 s.", "r²SCAN+SOC single point with band energies, 3 runs (10 atoms, 4×4×4 k-mesh): from 10 s (bands at 7 k-points) to 23 s (bands at 14 k-points) on 4 vCPUs, summing to 48 s.", "Gaussian-process model of a hybrid's correction to the bands, 3 runs: 1 to 2 s each on 4 vCPUs (Intel Xeon), summing to 5 s.", "HSE06+SOC single point with band energies, 2 runs (10 atoms, 3×3×3 k-mesh, light settings): 85 s (bands at 20 k-points) and 3.3 min (bands at 27 k-points) on 16 vCPUs.", "BoltzTraP2, band interpolation and Boltzmann transport (10 atoms, 12 bands, 249 irreducible k-points): 7 s on 4 vCPUs (Intel Xeon).", "BoltzTraP2, band interpolation and search for valleys (10 atoms, 12 bands, 249 irreducible k-points): 3 s on 4 vCPUs (Intel Xeon).", "Together these used 95 vCPU-minutes."]}}